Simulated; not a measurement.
{"formula": "Ca2Zr3O8", "space_group": "C2/m", "property": "Seebeck coefficient against doping and temperature", "of": {"carriers": "electrons"}, "method": {"name": "Boltzmann equation at a constant relaxation time, on r²SCAN's bands with spin–orbit coupling", "program": "The DFT code and BoltzTraP2 26.3.1"}, "notes": ["BoltzTraP2 interpolated the bands from 332 k-points that symmetry leaves distinct, and misses further points near the edges by about 2 meV.", "Each mass is that of one parabolic band with as many electrons and the same conductivity or Seebeck coefficient.", "The values without an axis are for grains of all orientations side by side. In so low a symmetry the axes are the conductivity's principal ones, which are found anew at each doping and temperature.", "While one sign of carrier conducts, the coefficient depends on how the relaxation time changes with energy, and not on its length. The second set of values has scattering in proportion to the density of states, which in doped crystals missed measurements by more, nearly always falling short, and sometimes had the wrong sign.", "The highest power factor is sought among the dopings of 10¹⁷ to 10²¹ per cm³ that give the coefficient the carriers' own sign, and leave the Fermi level within 0.5 eV of the gap.", "Doping only moves the Fermi level in the static crystal's bands, which is crude at 10²¹ per cm³. Phonon drag and polarons are left out, and whether the crystal can be so doped or so heated isn't calculated.", "The remaining notes are on the crystal's structure and ground state.", "The gap in r²SCAN is typically 20 to 30% too narrow, by our tests."], "caution": "Some of these results are doubtful; see the notes after them.", "structure": {"cell": {"a": 11.301, "b": 6.514, "c": 5.422, "beta": 111.2}, "sites": [["Ca", "4i", 0.2799, 0, 0.849], ["Zr", "2a", 0, 0, 0], ["Zr", "4h", 0, 0.2639, 0.5], ["O", "4i", 0.1017, 0, 0.4138], ["O", "4i", 0.3968, 0, 0.5687], ["O", "8j", 0.1109, 0.2185, 0.8974]], "relaxed_in": "r²SCAN", "starting_structure": "a calculated one from the Open Quantum Materials Database"}, "values": {"net_doping_per_cm3": [1e+18, 1e+19, 1e+20, 1e+21], "seebeck_coefficient_microvolt_per_K": {"300 K": [-529, -333, -154, -48], "600 K": [-630, -432, -241, -93], "900 K": [-691, -493, -299, -132]}, "seebeck_coefficient_with_scattering_by_density_of_states_microvolt_per_K": {"300 K": [-471, -277, -106, -26], "600 K": [-564, -367, -178, -42], "900 K": [-620, -422, -229, -67]}, "seebeck_coefficient_by_axis_microvolt_per_K": {"best conducting": {"300 K": [-530, -334, -156, -49], "600 K": [-632, -434, -243, -88], "900 K": [-689, -491, -296, -122]}, "second": {"300 K": [-531, -335, -156, -52], "600 K": [-636, -438, -248, -105], "900 K": [-704, -506, -312, -149]}, "third": {"300 K": [-515, -319, -137, -15], "600 K": [-597, -399, -207, -61], "900 K": [-652, -454, -260, -104]}}, "conductivity_over_relaxation_time_1e18_per_ohm_m_s": {"300 K": [0.024, 0.24, 2.3, 20], "600 K": [0.022, 0.22, 2.2, 19], "900 K": [0.02, 0.2, 2.0, 17]}, "conductivity_over_relaxation_time_by_axis_1e18_per_ohm_m_s": {"best conducting": {"300 K": [0.037, 0.37, 3.7, 33], "600 K": [0.035, 0.35, 3.5, 30], "900 K": [0.032, 0.32, 3.2, 27]}, "second": {"300 K": [0.026, 0.25, 2.5, 22], "600 K": [0.024, 0.24, 2.4, 22], "900 K": [0.023, 0.23, 2.3, 22]}, "third": {"300 K": [0.0091, 0.091, 0.83, 3.7], "600 K": [0.0071, 0.07, 0.65, 3.6], "900 K": [0.0054, 0.054, 0.51, 3.3]}}, "fermi_level_above_the_conduction_band_bottom_eV": {"300 K": [-0.09, -0.03, 0.05, 0.23], "600 K": [-0.25, -0.13, 0.0, 0.21], "900 K": [-0.42, -0.25, -0.06, 0.19]}, "conductivity_mass_in_electron_masses": {"300 K": [1.2, 1.2, 1.2, 1.4], "600 K": [1.3, 1.3, 1.3, 1.5], "900 K": [1.4, 1.4, 1.4, 1.6]}, "seebeck_mass_in_electron_masses": {"300 K": [1.3, 1.3, 1.4, 1.6], "600 K": [1.4, 1.4, 1.5, 1.6], "900 K": [1.5, 1.5, 1.6, 1.7]}, "highest_power_factor_over_relaxation_time_1e10_W_per_m_K2_s": {"300 K": 5.7, "600 K": 17, "900 K": 31}, "doping_at_that_power_factor_per_cm3": {"300 K": 2e+20, "600 K": 5e+20, "900 K": 1e+21}, "seebeck_coefficient_at_that_power_factor_microvolt_per_K": {"300 K": -118, "600 K": -125, "900 K": -135}, "gap_of_these_bands_eV": 4.33}, "ground_state": {"method": "r²SCAN", "program": "dft", "energy_above_hull_meV_per_atom": 59, "magnetic_order": "none"}, "notes_on_the_results": {"notes": ["The bands have a gap of 4.33 eV, against a gap of 4.33 eV without spin–orbit coupling.", "Within 0.3 eV of their bottom, the conduction bands have minima at the zone-boundary point k = (0, 0, 0.5) (one valley). Here k is in the reciprocal axes of the conventional cell. Valleys with a barrier of under 15 meV between them count as one.", "The remaining notes are on the crystal's structure and ground state.", "Learned potentials relaxed some other structures of this formula and put them higher, and DFT didn't calculate them, so one may still be lower."], "on_the_method": {"known_error": "In our only tests with gaps over 1 eV in r²SCAN, on three oxides and TiCoSb, whose gaps reach 2.2 eV, it fell short of all 14 measured coefficients, typically by a third."}}, "run_times": {"this_property": ["r²SCAN+SOC single point with band energies, 2 runs (13 atoms, 60 k-points): 19 s (bands at 67 k-points) and 62 s (bands at 305 k-points) on 16 vCPUs (AMD EPYC).", "BoltzTraP2, band interpolation and Boltzmann transport (13 atoms, 14 bands, 332 irreducible k-points): 7 s on 4 vCPUs (AMD EPYC).", "BoltzTraP2, band interpolation and search for valleys (13 atoms, 14 bands, 332 irreducible k-points): 2 s on 4 vCPUs (AMD EPYC).", "Together these used 22 vCPU-minutes."]}}